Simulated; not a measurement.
{"formula": "NH4AgMoS4", "space_group": "I-4", "property": "Seebeck coefficient against doping and temperature", "of": {"carriers": "holes"}, "method": {"name": "Boltzmann equation at a constant relaxation time, on r²SCAN's bands with spin–orbit coupling and without rVV10", "program": "The DFT code and BoltzTraP2 26.3.1", "known_error": "In our only tests with gaps over 1 eV in r²SCAN, on three oxides and TiCoSb, whose gaps reach 2.2 eV, it fell short of all 14 measured coefficients, typically by a third."}, "notes": ["BoltzTraP2 interpolated the bands from 174 k-points that symmetry leaves distinct, and misses further points near the edges by about 1 meV.", "Each mass is that of one parabolic band with as many holes and the same conductivity or Seebeck coefficient. Those are of the holes alone, and count the undoped crystal's own among them.", "The values without an axis are for grains of all orientations side by side.", "While one sign of carrier conducts, the coefficient depends on how the relaxation time changes with energy, and not on its length. The second set of values has scattering in proportion to the density of states, which in doped crystals missed measurements by more, nearly always falling short, and sometimes had the wrong sign.", "Doping only moves the Fermi level in the static crystal's bands, which is crude at 10²¹ per cm³. Phonon drag and polarons are left out, and whether the crystal can be so doped or so heated isn't calculated.", "The remaining notes are on the crystal's structure and ground state.", "r²SCAN+rVV10 puts Cu's and Ag's filled d levels too high, so such a compound's gap is typically 0.6 to 1.1 eV too narrow, and can close."], "caution": "Some of these results are doubtful; see the notes after them.", "values": {"net_doping_per_cm3": [1e+18, 1e+19, 1e+20, 1e+21], "seebeck_coefficient_microvolt_per_K": {"300 K": [722, 524, 325, 126], "600 K": [774, 575, 377, 178], "900 K": [788, 608, 410, 211]}, "seebeck_coefficient_with_scattering_by_density_of_states_microvolt_per_K": {"300 K": [721, 523, 327, 138], "600 K": [777, 579, 380, 180], "900 K": [773, 604, 406, 205]}, "seebeck_coefficient_by_axis_microvolt_per_K": {"a": {"300 K": [703, 505, 306, 109], "600 K": [774, 576, 378, 188], "900 K": [762, 633, 436, 246]}, "c": {"300 K": [727, 528, 330, 130], "600 K": [774, 575, 376, 176], "900 K": [794, 602, 404, 203]}}, "conductivity_over_relaxation_time_1e18_per_ohm_m_s": {"300 K": [0.014, 0.14, 1.4, 13], "600 K": [0.013, 0.13, 1.3, 12], "900 K": [0.012, 0.12, 1.2, 12]}, "conductivity_over_relaxation_time_by_axis_1e18_per_ohm_m_s": {"a": {"300 K": [0.004, 0.04, 0.39, 3.4], "600 K": [0.0034, 0.034, 0.33, 3.1], "900 K": [0.0035, 0.034, 0.34, 3.4]}, "c": {"300 K": [0.034, 0.34, 3.4, 33], "600 K": [0.032, 0.32, 3.2, 31], "900 K": [0.03, 0.3, 3.0, 29]}}, "undoped_seebeck_coefficient_microvolt_per_K": {"900 K": 144}, "undoped_seebeck_coefficient_with_scattering_by_density_of_states_microvolt_per_K": {"900 K": -84}, "undoped_seebeck_coefficient_by_axis_microvolt_per_K": {"a": {"900 K": -480}, "c": {"900 K": 610}}, "undoped_conductivity_over_relaxation_time_1e18_per_ohm_m_s": {"900 K": 0.0024}, "undoped_conductivity_over_relaxation_time_by_axis_1e18_per_ohm_m_s": {"a": {"900 K": 0.0015}, "c": {"900 K": 0.0041}}, "undoped_carriers_of_each_sign_per_cm3": {"900 K": 1.1e+17}, "fermi_level_below_the_valence_band_top_eV": {"300 K": [-0.16, -0.1, -0.04, 0.04], "600 K": [-0.36, -0.24, -0.12, 0.02], "900 K": [-0.58, -0.4, -0.22, -0.02]}, "conductivity_mass_in_electron_masses": {"300 K": [2.0, 2.0, 2.0, 2.1], "600 K": [2.2, 2.2, 2.2, 2.3], "900 K": [2.3, 2.3, 2.3, 2.4]}, "seebeck_mass_in_electron_masses": {"300 K": [5.9, 5.9, 5.8, 4.8], "600 K": [4.4, 4.4, 4.3, 3.9], "900 K": [3.8, 3.8, 3.7, 3.5]}, "highest_power_factor_over_relaxation_time_1e10_W_per_m_K2_s": {"300 K": 24, "600 K": 39, "900 K": 53}, "doping_at_that_power_factor_per_cm3": {"300 K": 5e+20, "600 K": 1e+21, "900 K": 1e+21}, "seebeck_coefficient_at_that_power_factor_microvolt_per_K": {"300 K": 179, "600 K": 178, "900 K": 211}, "gap_of_these_bands_eV": 1.43}, "structure": {"cell": {"a": 7.889, "c": 5.778}, "sites": [["Ag", "2a", 0, 0, 0], ["Mo", "2b", 0, 0, 0.5], ["N", "2c", 0, 0.5, 0.25], ["H", "8g", 0.0444, 0.4022, 0.3506], ["S", "8g", 0.121, 0.7976, 0.7069]], "relaxed_in": "r²SCAN+rVV10", "starting_structure": "a calculated one from the Materials Project"}, "ground_state": {"method": "r²SCAN+rVV10", "program": "dft", "energy_above_hull_meV_per_atom": 56, "magnetic_order": "none"}, "notes_on_the_results": {"notes": ["The undoped crystal's own electrons and holes change the coefficient by 10 μV/K or more up to 10¹⁸ per cm³ at 900 K, and the second set's often at heavier doping and lower temperature too. Those values hang on the gap, and on giving electrons and holes the same relaxation time. r²SCAN usually makes a gap too narrow. HSE06 gives these bands a gap of 2.02 eV.", "The bands have a gap of 1.43 eV, against a gap of 1.44 eV without spin–orbit coupling.", "Within 0.3 eV of their top, the valence bands have maxima at the zone-boundary point k = (0.5, 0, 0.5) (one valley, in one spin–orbit branch), at the zone-boundary point k = (0.5, 0, 0.5) (4 valleys, in one spin–orbit branch, 0.01 eV lower) and at a point near k = (0.01, 0.01, 0.6) (2 valleys, 0.12 eV lower). Here k is in the reciprocal axes of the conventional cell. Valleys with a barrier of under 15 meV between them count as one. Where the coupling parts the spins, a valley that is named for a point may lie beside it.", "The undoped values hang on the gap, and the coefficient above all on the assumption that electrons and holes have the same relaxation time. At 900 K the two sets disagree even in its sign, so the bands alone don't settle it. At 300 and 600 K the gap is too wide for the sums to give them.", "The highest power factor is sought among the dopings of 10¹⁷ to 10²¹ per cm³ that give the coefficient the carriers' own sign, and leave the Fermi level within 0.5 eV of the gap. At 600 and 900 K it is still rising at one of those limits."]}, "run_times": {"this_property": ["r²SCAN single point, 2 runs (11 atoms): 7 s (45 k-points) and 13 s (256 k-points) on 4 vCPUs (AMD EPYC).", "r²SCAN single point with band energies, 4 runs (11 atoms, 45 k-points): from 7 s (bands at 17 k-points) to 16 s (bands at 77 k-points) on 4 vCPUs (AMD EPYC), summing to 43 s.", "r²SCAN+SOC single point with band energies, 2 runs (11 atoms, 45 k-points): 8 s (bands at 42 k-points) and 26 s (bands at 165 k-points) on 16 vCPUs (AMD EPYC).", "r²SCAN+SOC single point with band energies (11 atoms, 45 k-points, bands at 7 k-points): 12 s on 4 vCPUs (AMD EPYC).", "BoltzTraP2, band interpolation and Boltzmann transport (11 atoms, 14 bands, 174 irreducible k-points): 6 s on 4 vCPUs (Intel Xeon).", "BoltzTraP2, band interpolation and search for valleys (11 atoms, 14 bands, 174 irreducible k-points): 3 s on 4 vCPUs (Intel Xeon).", "Together these used 15 vCPU-minutes."]}}